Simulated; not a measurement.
{"formula": "Sc2Pt3Al9", "space_group": "C2/c", "property": "magnetic ground state among collinear orders", "method": {"name": "r²SCAN", "program": "dft", "known_error": "On metals with no moment on V to Ni or in an f shell in our tests, it told rightly whether a magnet has a net moment or is an antiferromagnet in 4 of 7, gave moments to 7 of 18 that have no magnetic order, and made weak magnets' moments several times too large. Its competing phases and elements may have used any of our builds. Put on one zero, their energies agreed within 0.13 meV per atom in nine of ten, but about one magnetic run in fifty ended in another state."}, "notes": ["The moments are spins alone, and a site's is that within a sphere whose radius is about 0.4 of its atom's shortest bond.", "A label such as Pt1 counts that element's sites, in the structure's order.", "The values with spin–orbit coupling rest on a further run, with no atom moved and the spins started along c. All the others leave it out.", "The polarisation is averaged over about 0.1 eV.", "r²SCAN can give a metal moments that are too large, or that the real one lacks, and can choose the wrong order."], "caution": "Some of these results are doubtful; see the notes after them.", "values": {"magnetic_order": "ferromagnetic", "kind_of_order_is_decided_in_this_method": true, "net_moment_μB_per_formula_unit": 1.03, "magnetisation_T": 0.053, "site_moments_μB": {"Sc": 0.28, "Pt1": 0.04, "Pt2": 0.04}, "spin_polarisation_at_fermi_level_percent": 87, "with_spin_orbit": {"sizes_of_spin_moments_μB": {"Sc": 0.29}, "net_spin_moment_μB_per_formula_unit": 1.03}, "without_it_on_the_same_k_points": {"sizes_of_spin_moments_μB": {"Sc": 0.29}, "net_spin_moment_μB_per_formula_unit": 1.06}, "list_of_orders": [{"order": "parallel spins", "energy_meV_per_magnetic_atom": 0}, {"order": "spins opposed in 1/4 of the Sc–Sc pairs at 4.31 Å, none at 4.41 Å and 1/6 at 5.25 Å", "energy_meV_per_magnetic_atom": 10.9}, {"order": "spins opposed in none of the Sc–Sc pairs at 4.31 Å, all at 4.41 Å and none at 5.25 Å", "energy_meV_per_magnetic_atom": 17.9}, {"order": "spins opposed in all of the Sc–Sc pairs at 4.31 Å, none at 4.41 Å and 1/3 at 5.25 Å", "energy_meV_per_magnetic_atom": 23}]}, "structure": {"cell": {"a": 13.042, "b": 7.509, "c": 10.196, "beta": 115.14}, "sites": [["Sc", "8f", 0.1689, 0.0839, 0.2498], ["Pt", "4c", 0.25, 0.25, 0], ["Pt", "8f", 0.0858, 0.2424, 0.5003], ["Al", "4e", 0, 0.3693, 0.25], ["Al", "8f", 0.0578, 0.0803, 0.9225], ["Al", "8f", 0.1049, 0.3131, 0.7485], ["Al", "8f", 0.1066, 0.4144, 0.0669], ["Al", "8f", 0.2259, 0.4153, 0.4247]], "relaxed_in": "r²SCAN", "starting_structure": "a calculated one from the Alexandria database"}, "ground_state": {"method": "r²SCAN", "program": "dft", "energy_above_hull_meV_per_atom": 36}, "notes_on_the_results": {"notes": ["By their coarse meshes of k-points, the list's energies can be several meV off.", "This is the lowest state found from ten collinear starts. The list's distances and energies, per Sc, are from rougher runs with fewer k-points, on the structure relaxed from parallel spins. With the two compared states relaxed and with the full k-points, the best other state of short period (spins opposed in none of the pairs at 4.31 Å, all at 4.41 Å and none at 5.25 Å) lies 16.8 meV per Sc higher. An order that turns over less often, as with two layers up and two down, or unevenly, as with one spin in four, lies closer to parallel spins, at +11.1 meV per Sc with the full k-points, but isn't counted as the best other state. The list leaves out further states, from +28 up."]}}